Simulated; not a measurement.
{"formula": "BaCe2CoS5", "space_group": "I4/mcm", "property": "Bader charges", "method": {"name": "r²SCAN, with Bader's analysis of the density", "program": "our DFT code", "known_error": "In our tests on over 100 crystals, our DFT code's and VASP's mean charges of an element differed by 0.01 e in the median, and by about 0.3 e at most, in perchlorates, where our DFT code's match a calculation with all the electrons."}, "notes": ["Sites are numbered by element in the order of the structure's list, and are given only where an element's atoms differ by 0.05 e or more.", "A Bader charge is not an oxidation state: in a salt it's usually smaller, and in an alloy it also counts how the atoms share the space.", "Our own script averages the atoms' charges, and gives any maximum of the density on a bond between two like atoms of a non-metal or metalloid to those atoms.", "The remaining notes are on the crystal's structure and ground state.", "r²SCAN leaves the 4f electron of trivalent Ce at the Fermi level, which can make an insulator a metal. A partly filled 4f shell has several states in r²SCAN, and a calculation can end in one that is up to 0.1 eV per atom above the lowest.", "Beside the open 4f shell of trivalent Ce, Eu or Yb, the gap in r²SCAN usually opens at the 4f levels, and was 4 to 8 times too narrow in our tests on five oxides.", "r²SCAN can choose the wrong magnetic order, or give one to a crystal that really has none."], "caution": "The crystal's structure or ground state is in some doubt; see the notes after the results.", "values": {"mean_charges_e": {"Ba": 1.53, "Ce": 1.87, "Co": 0.87, "S": -1.23}, "charges_of_unlike_sites_e": {"S1": -1.27, "S2": -1.22}, "mean_basin_volumes_Å3": {"Ba": 26.1, "Ce": 19.4, "Co": 12.5, "S": 26.7}}, "structure": {"cell": {"a": 7.897, "c": 13.536}, "sites": [["Ba", "4a", 0, 0, 0.25], ["Ce", "8h", 0.163, 0.663, 0], ["Co", "4b", 0, 0.5, 0.25], ["S", "4c", 0, 0, 0], ["S", "16l", 0.147, 0.647, 0.3639]], "relaxed_in": "r²SCAN", "starting_structure": "a measured one from the Crystallography Open Database"}, "ground_state": {"method": "r²SCAN", "program": "our DFT code", "energy_above_hull_meV_per_atom": 0, "magnetic_order": "antiferromagnetic", "kind_of_order_is_decided_in_this_method": false}, "notes_on_the_results": {"notes": ["The remaining notes are on the crystal's structure and ground state.", "The magnetic order is undecided, since the lowest states are too close to rank with confidence.", "In its magnetic order, a distortion shifts atoms by up to 0.02 Å, which is averaged out in the structure that is given."]}, "run_times": {"this_property": ["Our DFT code, r²SCAN single point with Bader charges, with its SCF unconverged (36 atoms, 128 k-points, spin-polarised): 12 min on 16 vCPUs (AMD EPYC).", "Our DFT code, r²SCAN single point with Bader charges (36 atoms, 128 k-points, spin-polarised): 29 min on 32 vCPUs (AMD EPYC).", "Together these used 18 vCPU-hours."]}}